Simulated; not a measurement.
{"formula": "LaPdIn6", "space_group": "P4/mmm", "property": "optical response and colour of a metal", "method": {"name": "r²SCAN", "program": "dft", "known_error": "In our tests on 21 metals, its reflectance near 633 nm missed the measured one by 4 percentage points in the median, but by 19 to 28 in copper, TiN and AuAl₂, and in an earlier test by 38 in VN."}, "notes": ["The spectrum is that of independent particles, without local fields or spin–orbit coupling. The free electrons' damping isn't calculated, but taken as 0.1 eV. The transitions between bands are smeared by 0.1 eV, and their lifetimes, which would smooth peaks and dips, are left out.", "A reflectance is a flat surface's at normal incidence, and the colour is that of its mirror reflection in daylight. They and ε are means over polarisations. The film is free-standing and has that mean ε, and the sunlight is AM1.5G. The sphere is far smaller than the wavelength, and a value for a range is a mean over photon energy.", "r²SCAN misplaces the f levels of La, so the transitions from or to them are unreliable.", "The lowest plasmon is taken as the first energy at which ε₁ rises through zero with an ε₂ under 2, or under 5 if that zero is sharp. The strongest peak of energy loss can lie far higher. Over 8 eV ε₁ often grazes zero, so the plasmon can be many eV wide, and another zero could have counted. Its energy hasn't been tested against measurement."], "values": {"unscreened_plasma_energy_of_free_electrons_eV": 4.47, "least_unscreened_plasma_energy_over_polarisations_eV": 3.46, "polarisation_of_plasmon_and_onset": "across c", "lowest_plasmon_eV": 11.73, "interband_onset_eV": null, "reflectance_percent": {"450 nm": 66, "550 nm": 63, "633 nm": 61, "650 nm": 61}, "permittivity_at_633_nm": {"ε1": -2.6, "ε2": 29}, "interband_ε2": {"0.5 eV": 68, "0.75 eV": 44, "1 eV": 32, "1.25 eV": 32, "1.5 eV": 27, "2 eV": 29, "3 eV": 15, "5 eV": 4.7}, "plasmonic_quality_−ε1/ε2_at_633_nm": 0.09, "colour_CIELAB": {"L*": 83, "a*": 0, "b*": -2, "C*": 2}, "sunlight_absorbed_by_an_opaque_piece_percent": 35, "daylight_through_a_10_nm_film_percent": 15, "width_of_hyperbolic_range_eV": 0.0, "absorption_of_a_small_sphere_in_water_um2_per_um3": {"400 to 700 nm": 11, "700 to 1350 nm": 4.6}, "mean_interband_ε2_from_800_to_2500_nm": 38}, "structure": {"cell": {"a": 4.705, "c": 9.108}, "sites": [["La", "1a", 0, 0, 0], ["Pd", "1b", 0, 0, 0.5], ["In", "2h", 0.5, 0.5, 0.1477], ["In", "4i", 0, 0.5, 0.3351]], "relaxed_in": "r²SCAN", "starting_structure": "a calculated one from the Alexandria database"}, "ground_state": {"method": "r²SCAN", "program": "dft", "energy_above_hull_meV_per_atom": 45, "magnetic_order": "none"}, "notes_on_the_results": {"notes": ["The free electrons' plasma energy is 4.47 eV (4.9 across c and 3.5 along c). The plasmon is given for light polarised across c, where the crystal conducts best. That polarisation's ε₁ first rises through zero at 1.54 eV, but with an ε₂ of 26 that is too damped to count as a plasmon. The lowest zero that is sharp, or has little loss, is the plasmon at 11.73 eV.", "For light polarised across c, the ε₂ of the transitions between bands is already over 1 at 0.3 eV, the lowest energy that is looked at, so no onset is given. A clear window, in which it stays under 1 just above the plasmon, is looked for only where the plasmon lies under 5 eV.", "The absorption of a small sphere of it in water has no strong, clear peak between 0.5 and 5 eV, but rises to 108 μm² per μm³ by 5 eV. The sphere's plasmon needs ε₁ near −3.5 and a small ε₂.", "From 0.90 eV to 1.28 eV, ε₁ is negative for one polarisation and positive for another, and that is the widest of several such stretches. But to count as hyperbolic it has to be larger in size than ε₂ in both, and no such range is 0.05 eV wide. Within that stretch it comes nearest at 1.12 eV, where ε is −12 + 31i across c and 8.1 + 41i along c."]}, "run_times": {"this_property": ["r²SCAN single point with independent-particle optics (8 atoms, 294 k-points, 147-point k-mesh for the optics, 128 bands, k·p interpolation between the k-points): 84 s on 4 vCPUs (Intel Xeon)."]}}